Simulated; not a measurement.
{"formula": "La4YSe5", "space_group": "I4/m", "property": "orbital make-up of the electronic states", "method": {"name": "r²SCAN+rVV10, with Löwdin's projections of the states", "program": "our DFT code", "known_error": "In our tests on 61 crystals, our DFT code and VASP agreed within 0.05 eV on a centre and 1 point on a share nine times in ten, but another choice of orbitals often changes a share by 10 to 60% of itself, and typically moves a centre by 0.1 eV, or by 0.3 for an early metal's d and 0.7 for a metal's p."}, "notes": ["Our DFT code projects the states on free atoms' orbitals, made orthogonal by Löwdin's method, and our own script averages over energy, so counts and shares are approximate.", "A shell's centre is the mean energy of the middle 80% of its filled states, over all its element's atoms, and its marks are the means around their 10% and 90% points. Its count includes its share of the bonds, so a formally empty shell has one too.", "Energies are from the Fermi level, and states are counted down to −12 eV, or −17 for La 5d, Y 4d and Se 4p. A shell may have gaps between its marks, so its centre is a mean and needn't be a level. Weight in a distant band can pull a mark far out, and the centre too.", "Densities of states are of both spins, and are converged to about 5%, except beside narrow peaks and in dips. Those at the Fermi level are averaged over about 0.1 eV, so beside a steep edge they take in its tail.", "The rest of the states lies in shells that aren't named, such as most elements' outer s, or in no orbital, as between the atoms. Most metals' empty p shells aren't projected on, so their neighbours' counts and shares take in part of that weight.", "The d shells of La and Y are wide enough to take in part of the neighbours' states, so their weight in the filled states and at the Fermi level can be too high.", "The f shell of La is empty in the free atom, so its count is mixed in from other states, and its weight in the filled states and at the Fermi level depends much on the projection.", "These states are calculated without spin–orbit coupling, which would split Se 4p."], "values": {"filled_shells": {"La 5d": {"electrons_per_atom": 2.2, "centre_eV": null, "lower_mark_eV": null, "upper_mark_eV": -0.3}, "La 4f": {"electrons_per_atom": 0.2, "centre_eV": -2.26, "lower_mark_eV": -4.8, "upper_mark_eV": -0.1}, "Y 4d": {"electrons_per_atom": 2.0, "centre_eV": null, "lower_mark_eV": null, "upper_mark_eV": -0.3}, "Se 4p": {"electrons_per_atom": 4.5, "centre_eV": -4.6, "lower_mark_eV": -5.6, "upper_mark_eV": -3.8}}, "states_at_the_fermi_level_per_eV_per_atom": 0.59, "mean_states_per_eV_per_atom_in_ranges_from_the_fermi_level": {"−1.5 to 0 eV": 0.32, "−0.3 to 0 eV": 0.5, "0 to 0.3 eV": 0.62, "0 to 1.5 eV": 1.14}, "shares_at_the_fermi_level_percent": {"La 5d": 59, "La 4f": 15, "Y 4d": 14, "Se 4p": 6, "the rest": 6}, "states_at_the_fermi_level_per_eV_per_atom_of_its_element": {"La 5d": 0.88, "La 4f": 0.22, "Y 4d": 0.8, "Se 4p": 0.069}}, "structure": {"cell": {"a": 9.5, "c": 6.027}, "sites": [["La", "8h", 0.1962, 0.4047, 0], ["Y", "2a", 0, 0, 0], ["Se", "2b", 0, 0, 0.5], ["Se", "8h", 0.0996, 0.7125, 0]], "relaxed_in": "r²SCAN+rVV10", "starting_structure": "a calculated one from the Alexandria database"}, "ground_state": {"method": "r²SCAN+rVV10", "program": "our DFT code", "energy_above_hull_meV_per_atom": 13, "magnetic_order": "none"}, "notes_on_the_results": {"notes": ["Part of La 5d lies far down, among the s bands, which pull its lower mark down to −9.5 eV, and can pull its centre too, which comes out at −3.33 eV, so neither is given as a value.", "Part of Y 4d lies far down, among the s bands, which pull its lower mark down to −9.4 eV, and can pull its centre too, which comes out at −3.51 eV, so neither is given as a value.", "Within 1.5 eV of the Fermi level the density of states, per eV and atom and averaged over about 0.1 eV, is highest (4.04) at the upper end of that range. Within 1.5 eV of the Fermi level it is lowest (0.13) at the lower end of that range."]}, "run_times": {"this_property": ["Our DFT code, r²SCAN+rVV10 single point with density of states (10 atoms, 7×7×7 k-mesh, 13×13×13 k-mesh for the density of states): 50 s on 16 vCPUs (AMD EPYC)."]}}